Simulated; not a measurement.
{"formula": "Cr3GaC", "space_group": "Pm-3m", "property": "surface energy and work function", "of": {"face": "(1 1 1)", "terminations": ["C, with Cr3Ga at 1.14 Å beneath it as cut", "Cr3Ga, with C at 1.14 Å beneath it as cut"]}, "method": {"name": "r²SCAN on a slab", "program": "dft", "known_error": "In our r²SCAN tests on four faces of Fe and Ni, work functions were 0.25 to 1.0 eV too low, and Fe's mean surface energy matched measurement; other magnets' are untested."}, "notes": ["The slab was started in the crystal's magnetic order, and no other was tried at the face.", "The surface stress is rough: in our test on one face of a metal, it went from 0.8 to 1.9 N/m with the mesh and the thickness.", "The moments are sizes, for each element's outermost atoms, however deep those lie. Each is within a sphere whose radius is about 0.4 of its atom's shortest bond, so a change in that bond at the face changes the value by that alone.", "The cut breaks 22.2 Cr–Cr (2.79 Å), 22.2 Cr–Ga (2.79 Å) and 11.1 Cr–C (1.98 Å) bonds per nm², for the two new faces together.", "The slab's two sides differ, so its energy and stress are their means, and any pair of numbers is in the order of the terminations.", "The slab is bare and stoichiometric. A learned potential (PET-OMat) chose its cut and starting positions, from which r²SCAN relaxed it, with its middle held. A reconstruction may have been missed, and no other thickness was tried.", "The remaining notes are on the crystal's structure and ground state.", "r²SCAN puts the magnetic metals Cr, Fe and Co too low in energy beside many of their compounds, so one that has been made can seem unstable, most of all where that element is among its competing phases.", "r²SCAN can give a metal moments that are too large, or that the real one lacks, and can choose the wrong order."], "values": {"mean_surface_energy_J_per_m2": 2.18, "work_function_eV": [5.2, 4.55], "mean_tensile_surface_stress_averaged_over_directions_N_per_m": 0.0, "outer_atoms_move_out_from_slab_middle_A": [{"C": -0.09}, {"Cr": 0.03, "Ga": -0.03}], "moment_within_spheres_of_topmost_atoms_μB": [{"Cr": 2.2}, {"Cr": 2.85}], "their_moment_within_spheres_in_the_crystal_μB": [{"Cr": 2.11}, {"Cr": 2.11}]}, "structure": {"cell": {"a": 3.952}, "sites": [["Cr", "3c", 0, 0.5, 0.5], ["Ga", "1a", 0, 0, 0], ["C", "1b", 0.5, 0.5, 0.5]], "relaxed_in": "r²SCAN", "starting_structure": "a calculated one from the Alexandria database", "slab": {"atoms": 25, "thickness_A": 11.4, "surface_cell": {"a": 5.59, "b": 5.59, "gamma": 60.0}}}, "ground_state": {"method": "r²SCAN", "program": "dft", "energy_above_hull_meV_per_atom": 81, "magnetic_order": "ferromagnetic"}, "notes_on_the_results": {"notes": ["Another cut of this face gives 2.17 J/m²."]}, "run_times": {"this_property": ["The learned potential PET-OMat, first guess at the structure, which DFT may not use (5 atoms): 9 s on 4 vCPUs (AMD EPYC).", "The learned potential PET-OMat, screening and relaxations of candidate slabs, 3 runs (at most 96 atoms): from 39 s (1 face) to 3.5 min (7 faces) on 16 vCPUs (AMD EPYC), summing to 4.8 min.", "r²SCAN relaxation in a fixed cell (15 atoms, 100 k-points, spin-polarised, cell with vacuum, 5 steps): 55 s on 4 vCPUs (AMD EPYC).", "r²SCAN single point, 2 runs (spin-polarised): 66 s (5 atoms, 3,332 k-points) and 74 s (15 atoms, 196 k-points, cell with vacuum) on 4 vCPUs.", "r²SCAN relaxation in a fixed cell, 4 runs (spin-polarised, cell with vacuum): from 74 s (25 atoms, 49 k-points, 6 steps) to 3.5 min (20 atoms, 70 k-points, 10 steps) on 16 vCPUs (Intel Xeon), summing to 9.0 min.", "r²SCAN single point, 5 runs (spin-polarised): from 23 s (25 atoms, 100 k-points, cell with vacuum) to 5.2 min (50 atoms, 60 k-points, cell with vacuum) on 16 vCPUs, summing to 11 min.", "r²SCAN single point, 2 runs (5 atoms, spin-polarised): 1.8 min (2,900 k-points) and 2.1 min (3,360 k-points) on 4 vCPUs (Intel Xeon).", "Together these used 7.2 vCPU-hours.", "These runs were for 5 cuts of its faces together."]}}